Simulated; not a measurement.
{"formula": "Zr6FeTe2", "space_group": "P-62m", "property": "Bader charges", "method": {"name": "r²SCAN, with Bader's analysis of the density", "program": "our DFT code", "known_error": "In our tests on over 100 crystals, our DFT code's and VASP's mean charges of an element differed by 0.01 e in the median, and by about 0.3 e at most, in perchlorates, where our DFT code's match a calculation with all the electrons."}, "notes": ["Sites are numbered by element in the order of the structure's list, and are given only where an element's atoms differ by 0.05 e or more.", "A Bader charge is not an oxidation state: in a salt it's usually smaller, and in an alloy it also counts how the atoms share the space.", "Our own script averages the atoms' charges, and gives any maximum of the density on a bond between two like atoms of a non-metal or metalloid to those atoms.", "Electrons between the atoms, as in an electride, count as an atom's unless the density has a maximum there.", "The values leave out spin–orbit coupling.", "The remaining notes are on the crystal's structure and ground state.", "r²SCAN can give a metal moments that are too large, or that the real one lacks, and can choose the wrong order."], "caution": "The crystal's structure or ground state is in some doubt; see the notes after the results.", "values": {"mean_charges_e": {"Zr": 0.9, "Fe": -1.99, "Te": -1.7}, "charges_of_unlike_sites_e": {"Zr1": 0.88, "Zr2": 0.91}, "mean_basin_volumes_Å3": {"Zr": 18.3, "Fe": 22.2, "Te": 30.1}}, "structure": {"cell": {"a": 7.765, "c": 3.68}, "sites": [["Zr", "3f", 0.408, 0, 0], ["Zr", "3g", 0.7604, 0, 0.5], ["Fe", "1a", 0, 0, 0], ["Te", "2d", "1/3", "2/3", 0.5]], "relaxed_in": "r²SCAN", "starting_structure": "a measured one from the Crystallography Open Database"}, "ground_state": {"method": "r²SCAN", "program": "our DFT code", "energy_above_hull_meV_per_atom": 0, "magnetic_order": "antiferromagnetic"}, "notes_on_the_results": {"notes": ["The remaining notes are on the crystal's structure and ground state.", "A non-collinear magnetic order, of which none was calculated, is likely to be lower.", "In its magnetic order, a distortion shifts atoms by up to 0.06 Å, which is averaged out in the structure that is given."]}, "run_times": {"this_property": ["Our DFT code, r²SCAN single point with Bader charges (18 atoms, 240 k-points, spin-polarised): 18 min on 16 vCPUs (AMD EPYC)."]}}